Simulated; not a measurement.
{"formula": "PdCu4Au", "space_group": "F-43m", "property": "Mössbauer parameters", "of": {"nucleus": "197Au"}, "method": {"name": "r²SCAN", "program": "dft", "known_error": "In our tests on ten salts, and no alloy, its splittings missed the measured ones by 0.4 mm/s on average, and by as much where they were small."}, "notes": ["The parameters are for atoms at rest. They are calculated with harder PAW data than usual. Velocities are for the γ ray of 77.3 keV.", "The values leave out spin–orbit coupling."], "values": {"sites": {"Au": {"isomer_shift_mm_per_s": null, "quadrupole_splitting_mm_per_s": 0}}}, "structure": {"cell": {"a": 6.788}, "sites": [["Pd", "4a", 0, 0, 0], ["Cu", "16e", 0.6252, 0.6252, 0.6252], ["Au", "4c", 0.25, 0.25, 0.25]], "relaxed_in": "r²SCAN", "starting_structure": "a calculated one from the Alexandria database"}, "ground_state": {"method": "r²SCAN", "program": "dft", "energy_above_hull_meV_per_atom": 68, "magnetic_order": "none"}, "notes_on_the_results": {"notes": ["At Au the isomer shift comes out as +0.40 mm/s.", "By Löwdin's projections, Au's d orbitals hold 9.75 electrons. These counts move charge from anions to cations, so they compare only between sites with like neighbours, and to about 0.03 electron.", "The isomer shift is against a source in Pt, from the density at the nucleus by a straight line that is fitted to the measured shifts of 12 sites. It misses those by nearly a fifth of their range, so the shift isn't given as a value."]}, "run_times": {"this_property": ["r²SCAN single point with electric field gradients, 2 runs (6 atoms, 800 eV cutoff): 38 s (13×13×13 k-mesh) and 64 s (17×17×17 k-mesh) on 4 vCPUs (Intel Xeon).", "r²SCAN single point (6 atoms, 11×11×11 k-mesh): 15 s on 4 vCPUs (Intel Xeon).", "Together these used 7.8 vCPU-minutes."]}}